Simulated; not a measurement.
{"formula": "VCo3", "space_group": "Pm-3m", "property": "magnetic ordering temperature, exchange couplings and magnons", "method": {"name": "r²SCAN linear response, with a classical Monte Carlo", "program": "The DFT code and UppASD 6.0.2"}, "notes": ["The spins are turned slightly, with all the electrons free to relax, and the energy is mapped on E = −Σ J e·e over pairs of unit vectors, so a positive J favours parallel spins.", "The Curie–Weiss temperature is much rougher than an ordering temperature, and can have the wrong sign where couplings compete.", "A coupling's neighbours are the number of such pairs that an atom of its first site has, on average.", "The remaining notes are on the crystal's structure and ground state.", "r²SCAN puts the magnetic metals Cr, Fe and Co too low in energy beside many of their compounds, so one that has been made can seem unstable, most of all where that element is among its competing phases.", "r²SCAN can give a metal moments that are too large, or that the real one lacks, and can choose the wrong order."], "caution": "Some of these results are doubtful; see the notes after them.", "values": {"curie_temperature_K": 824, "mean_field_temperature_K": 1010, "curie_weiss_temperature_K": -1560, "model_keeps_the_order": true, "magnon_bandwidth_meV": 779, "spin_wave_stiffness_meV_Å2": 1350, "exchange_stiffness_pJ_per_m": 23, "mean_spins_with_what_they_induce_μB": {"V": 1.16, "Co": 1.01}, "chief_couplings": [{"pair": "V–Co", "distance_Å": 2.48, "neighbours": 12, "spins": "opposed", "J_meV": -29.2}, {"pair": "V–Co", "distance_Å": 4.3, "neighbours": 24, "spins": "opposed", "J_meV": -6.7}, {"pair": "Co–Co", "distance_Å": 2.48, "neighbours": 8, "spins": "parallel", "J_meV": 7.6}, {"pair": "Co–Co", "distance_Å": 3.51, "neighbours": 4, "spins": "parallel", "J_meV": -4.4}, {"pair": "Co–Co", "distance_Å": 3.51, "neighbours": 2, "spins": "parallel", "J_meV": 0.6}, {"pair": "Co–Co", "distance_Å": 4.97, "neighbours": 8, "spins": "parallel", "J_meV": -3.4}, {"pair": "Co–Co", "distance_Å": 4.97, "neighbours": 4, "spins": "parallel", "J_meV": -0.8}, {"pair": "V–V", "distance_Å": 3.51, "neighbours": 6, "spins": "parallel", "J_meV": -13.5}]}, "structure": {"cell": {"a": 3.512}, "sites": [["V", "1a", 0, 0, 0], ["Co", "3c", 0, 0.5, 0.5]], "relaxed_in": "r²SCAN", "starting_structure": "a calculated one from the Open Quantum Materials Database"}, "ground_state": {"method": "r²SCAN", "program": "dft", "energy_above_hull_meV_per_atom": 42, "magnetic_order": "ferrimagnetic"}, "notes_on_the_results": {"notes": ["In this calculation it is a metal.", "All of one atom's couplings add up to: V +445, Co +175 meV. In such a sum each counts as positive where it favours this order. The model fades them out between 12 and 24 Å, and each sum is of the faded ones, though the chief couplings are given whole. In the model, parallel spins lie 308 meV per spin above this order, with the structure held.", "In the model this order is stable against every small turn, so no spiral, canting or other order lies lower.", "Moments this small change their size as they turn, which the model leaves out, so the temperatures may be wrong by a factor of two or more. Couplings that oppose this order cancel 34% of those that favour it. The Monte Carlo's figure is sensitive to errors in that share. In a ferrimagnet the Curie–Weiss temperature describes only the susceptibility far above the transition, and says little about the transition itself.", "The magnons are from linear spin-wave theory without anisotropy. The higher magnons would be broadened by the electrons' spin flips. The model holds these small moments at a fixed size, so its magnons may be far off.", "The response is on a k-mesh of 2,048 points, with a smearing of 0.1 eV.", "A metal's distant couplings converge slowly. In our test on 142 metals of up to 16 atoms, by the force theorem, a k-mesh 1.5 times as fine, with the couplings faded out by 36 Å, changed the mean-field temperature by a median 1%. It changed those stiffnesses and magnon speeds that we would give as values by a median 3%, and one in ten by over 14%, and it reversed the order's stability against small turns in 9 of the metals.", "The remaining notes are on the crystal's structure and ground state.", "Another structure of this formula, one from the Materials Project in space group P6_3/mmc, lies 7 meV per atom below the crystal."]}, "run_times": {"this_property": ["r²SCAN single point (4 atoms, 500 k-points, spin-polarised, light settings): 3 s on 4 vCPUs (AMD EPYC).", "r²SCAN single point with exchange couplings (4 atoms, 2,048 k-points, spin-polarised): 11 min on 4 vCPUs (Intel Xeon).", "UppASD, classical Heisenberg Monte Carlo temperature scan with the model's ground state and spin waves (4 spins and 10,848 couplings per cell, supercells of some thousands of spins): 17 min on 4 vCPUs (AMD EPYC).", "Together these used 1.9 vCPU-hours."]}}